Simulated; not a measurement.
{"molecule": "ReF4", "what": "The cross section and rate for the ionisation of rhenium tetrafluoride by electrons, with its polarisability, in the gas", "formula": "F4Re", "about": "Each species is calculated as one molecule in vacuum, in its lowest form found. Molecules are chosen to fill series, and some have never been made.", "series": ["The ions of MF4, in the gas", "The ions of ReX4, in the gas", "The ions of ReFₙ, in the gas"], "method": {"structure": "The lowest form found of the neutral, a quartet, from starts that the learned potential OrbMol-v2 proposed. It was relaxed in ωB97X-D3(BJ), in PySCF.", "cross_section": "The binary-encounter-Bethe (BEB) model of Kim and Rudd (Phys. Rev. A 50, 3954), a formula with no fitted constant, on the binding and kinetic energies of Hartree–Fock orbitals from PySCF 2.15.1. Those are in def2-TZVP. The level with the largest share (99%) of the orbital that ωB97X-D3(BJ)'s ion lacks is moved to ωB97M-V's vertical ionisation energy, as is any that lies above that, and the others keep Hartree–Fock's energies, which are often too deep. The rates depend strongly on those levels, so they're rougher than the peak. It's the total over all the ions that a collision gives, but leaves out excitation followed by autoionisation. Orbitals of like energies are listed together. Atoms beyond Ne have that basis uncontracted, and SBKJC core potentials, after Huo and Kim (Chem. Phys. Lett. 319, 576). Ionisation from those cores is left out.", "on_G₀W₀'s_levels": "The same sum, on ωB97X-D3(BJ)'s orbitals in that basis, with their binding energies from PySCF's G₀W₀ (density-fitted, by analytic continuation), and with no level moved. Each estimates a band of the photoelectron spectrum, without spin–orbit coupling, though beyond about 20 eV a real band often breaks up into satellites. Levels that DFT puts deeper than 40 eV only keep DFT's energies, and are marked so. A level's make-up is Löwdin's, in the free atoms' orbitals. Each spin has levels of its own, which only roughly stand for the ion's multiplets.", "dipole_and_polarisability": "ωB97M-V without its VV10 term, in PySCF, with all electrons in x2c-TZVPPall and diffuse functions. The polarisability is the electronic part alone, from the dipole in small static fields."}, "checks_against_measurements": ["On 1 measured peak cross section of a transition metal's compound, BEB on Hartree–Fock's levels is off by 0.30 Å² (2.0%), but that is too few to judge. BEB on G₀W₀'s levels is off by 9.7%.", "The rates, and the cross sections away from the peak, aren't checked.", "On 23 measured first photoelectron bands of transition metals' compounds (mostly closed shells), G₀W₀ is off by a mean of 0.25 eV (2.6%) and at most 0.7 eV, which passes the limit of 5% that was set beforehand. Their deeper levels aren't checked.", "On 16 measured polarisabilities (of hydrides, halides, three metallocenes and OsO4), ωB97M-V is off by a mean of 0.31 Å³ (3.6%), which passes the limit of 6% that was set beforehand, as do its trends. It had no case like this one, so this counts as unchecked."], "doubts": ["Some of these results are doubtful; see the notes after them."], "vertical_ionisation_energy_eV": {"ωB97M-V": 11.06, "PBE0-D3(BJ)": 10.94, "r²SCAN-D4": 10.49, "B2GP-PLYP-D3(BJ)": 10.82, "CCSD(T)": 10.95}, "Hartree–Fock_orbitals_[binding_eV,kinetic_eV,electrons]": [[14.1, 77.7, 2, "moved to the ionisation energy"], [14.9, 46.9, 1], [17.1, 89.7, 2], [17.6, 86.5, 5], [18.3, 79.3, 5], [18.5, 84.5, 3], [19.1, 81.4, 1], [20.2, 69.6, 2], [20.5, 68.1, 2], [20.7, 77.6, 2], [21.2, 77.3, 2], [42.6, 108.6, 4], [43.5, 103.4, 4], [59.0, 55.5, 1], [61.7, 53.9, 2], [65.5, 53.6, 2], [66.9, 52.9, 1], [104.3, 40.3, 1], [108.0, 39.5, 1], [715.9, 1013.4, 8]], "BEB_cross_section_Å²": {"12 eV": 0.053, "15 eV": 0.232, "20 eV": 0.872, "30 eV": 3.21, "50 eV": 5.81, "70 eV": 6.96, "100 eV": 7.58, "200 eV": 7.09, "500 eV": 4.76, "1000 eV": 3.05}, "its_peak": {"eV": 118, "Å²": 7.64}, "BEB_rate_coefficient_for_Maxwellian_electrons_m³_per_s": {"kT = 2 eV": {"value": 3.8e-17, "with_the_methods'_highest_and_lowest_ionisation_energies": [3.8e-17, 5.3e-17]}, "kT = 3 eV": {"value": 4.2e-16, "with_the_methods'_highest_and_lowest_ionisation_energies": [4.2e-16, 5.1e-16]}, "kT = 5 eV": {"value": 4e-15, "with_the_methods'_highest_and_lowest_ionisation_energies": [4e-15, 4.4e-15]}, "kT = 10 eV": {"value": 3.1e-14, "with_the_methods'_highest_and_lowest_ionisation_energies": [3.1e-14, 3.2e-14]}}, "on_G₀W₀'s_levels": {"G₀W₀_levels_[binding_eV,kinetic_eV,electrons,make-up]": [[11.1, 77.1, 2, "63% Re 5d, 35% F 2p"], [12.6, 44.1, 1, "69% Re 5d, 24% Re 6s"], [14.7, 92.5, 2, "100% F 2p"], [15.1, 85.8, 1, "99% F 2p"], [15.4, 88.9, 4, "99% F 2p"], [15.6, 78.9, 1, "98% F 2p"], [16.0, 86.1, 5, "98% F 2p"], [16.2, 76.5, 3, "87% F 2p"], [17.4, 68.2, 3, "68% F 2p, 32% Re 5d"], [17.8, 66.1, 1, "71% F 2p, 29% Re 5d"], [18.1, 79.1, 2, "82% F 2p"], [18.6, 78.4, 2, "72% F 2p, 20% Re 5d"], [36.7, 109.3, 5, "96% F 2s"], [37.4, 103.8, 3, "85% F 2s"], [54.3, 54.8, 1, "100% Re 5p", "DFT's"], [56.1, 53.6, 2, "97% Re 5p", "DFT's"], [57.7, 53.6, 3, "98% Re 5p", "DFT's"], [94.8, 40.5, 2, "99% Re 5s", "DFT's"], [674.4, 1012.9, 8, "100% F 1s", "DFT's"]], "BEB_cross_section_Å²": {"12 eV": 0.0486, "15 eV": 0.31, "20 eV": 1.74, "30 eV": 4.61, "50 eV": 7.55, "70 eV": 8.78, "100 eV": 9.33, "200 eV": 8.5, "500 eV": 5.6, "1000 eV": 3.56}, "its_peak": {"eV": 109, "Å²": 9.36}, "BEB_rate_coefficient_for_Maxwellian_electrons_m³_per_s": {"kT = 2 eV": 5.7e-17, "kT = 3 eV": 6.9e-16, "kT = 5 eV": 6.3e-15, "kT = 10 eV": 4.4e-14}, "agreement": "Its first level, at 11.13 eV, is 2% below ωB97M-V's vertical ionisation energy without its spin–orbit shift. Its peak is 22% above that on Hartree–Fock's levels, and its rate at kT = 3 eV is 63% above theirs."}, "in_ωB97M-V": {"dipole_moment_D": 0.01, "mean_polarisability_Å³": 5.96}, "atoms_in_ωB97X-D3(BJ)_Å": "Re 0.000 0.000 0.000; F 1.496 -1.095 -0.095; F 0.333 0.606 -1.723; F -1.498 1.092 0.094; F -0.335 -0.608 1.722", "notes_on_the_results": {"doubts": ["CCSD(T) is unsure, since its triples move it by 0.66 eV for the vertical ionisation energy."]}, "run_times": ["ωB97X-D3(BJ) relaxations of a neutral species, with its vibrations, and its single points in four functionals and with spin–orbit coupling, and its ions at that structure, its Hartree–Fock orbitals and its dipole in small fields, in PySCF (5 atoms): 1,298 s on 4 vCPUs (AMD EPYC).", "ωB97X-D3(BJ) single points of a neutral and its cation, with the neutral's Hartree–Fock orbitals and G0W0 levels, in PySCF (5 atoms): 54 s on 4 vCPUs (AMD EPYC)."]}